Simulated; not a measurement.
{"material": "amorphous SiO₂/largely crystalline HfO₂ with an oxide layer of 50% Li and 50% P", "family": "dipole layers between amorphous silica and largely crystalline hafnia", "design": {"dopant": "Li", "codopant": "P", "share": 50}, "added_cations_1e14_per_cm2": {"Li": 3.63, "P": 3.63}, "method": "Learned potentials made this structure. NEP89 quenched the two films, and PET-MAD relaxed them, and then, with every mass set to 25 u, melted the middle of the stack at 5000 K, held it at 3200 K for 4.5 ps, cooled it to 1400 K in 9 ps and then to 100 K, and relaxed it. r²SCAN at 500 eV (PAW, Γ point, dipole correction) then relaxed it for up to 12 steps, towards 0.12 eV/Å. Atoms tagged 0 stayed where the potentials put them, and those tagged 2 moved as one body. The undoped stacks' and crystalline oxides' values were calculated beforehand in the DFT code, with the same PAW files. A threshold shift is the vacuum step of a blank, which is the same stack with a layer of HfO₂, less this stack's. In trials with P alone, no chain of bonds joined the silica to the hafnia in 3 of 16 cells. The shift of such a cell is that of two separate faces with the oxide between them, and not of a bonded gate stack.", "check_against_measurements": "This method missed its check: for six elements, differences between mean shifts were 0.32 V off, where 0.25 was allowed and predicting no change gives 0.44. That supports a large change's direction, and not its size. The other quantities are unchecked. No measured shift was compared for Li. No measured shift was compared for P.", "limits": "There is no silicon channel, gate metal or fixed charge, and the layer was put at the interface by hand. The potentials have no explicit long-range electrostatics. PET-MAD's energies favour large dipoles more than r²SCAN's do, so it probably exaggerates differences between layers. The slab's free faces can set its gap. The melt's height is fixed by an assumed volume for each oxide, which the added thickness mostly repeats.", "note": "This is one small glass. Its step scatters from glass to glass by 0.6 to 1.2 V, depending on the layer, so only the mean of many is a prediction. A state's shares are as the DFT code divides it among the atoms, and another division would give other shares.", "zero_of_the_shifts": "The blank only adds HfO₂ to HfO₂, which should shift nothing, yet its vacuum step lies 0.26 ± 0.05 V from that of the stack with no layer, for an unknown cause. So the zero of these shifts is unsure by about that much, and those from the blank were mostly more negative than the measured ones.", "threshold_shift_of_all_cells_V": {"mean": -0.717, "standard_error": 0.1, "cells": 127, "mean_from_the_stack_with_no_layer": -0.445}, "r2SCAN": {"vacuum_step_hafnia_less_silica_eV": -0.76, "slab_gap_eV": 4.339, "highest_filled_state_shares": {"O": 0.95, "Si": 0.0, "Hf": 0.04, "Li": 0.0, "P": 0.0}, "lowest_empty_state_shares": {"O": 0.45, "Si": 0.0, "Hf": 0.51, "Li": 0.02, "P": 0.02}, "threshold_shift_V": -1.098, "largest_force_left_eV_per_angstrom": 0.102, "dopants": {"Li": {"effective_coordination_number": 3.19, "oxygen_bond_angstrom": 1.983, "share_of_its_oxygens_on_Si": 0.08, "share_of_its_oxygens_on_Hf": 0.77}, "P": {"effective_coordination_number": 3.94, "oxygen_bond_angstrom": 1.538, "share_of_its_oxygens_on_Si": 0.31, "share_of_its_oxygens_on_Hf": 0.56}}, "Si_O_Si_bridges": 43, "oxygens_on_one_Si": 10, "O_O_bonds": 0}, "structure_from_the_learned_potentials": {"cell_angstrom": [10.5, 10.5, 29.0], "elements": "O O Si O Si O O O O O Si Si O O O O O O O Si O O Si O O O O O Si O O O O Si O Si O Si O O Si O O O Si O O O Si O Si Si Si Si Si O O O O O O O O O Si Si Si Si O Si O Si Hf O O O Hf Hf O O O O O O Hf Hf O O O O O O O O O O O O O O O Hf Hf O O Hf Hf O O Hf Hf O O O Hf O O Hf Hf Hf O Hf O O O O O Hf O O Hf Hf O Hf O O O O Hf Hf O O Hf Hf O Li O Li O O O Li O O Li P O O P P O P O O", "tags": "00010011011110000011101100110101000001010110010010111111110011111000000011221221212122212111122122222211211112222122112211212112221121111212111211111111111111111111", "positions_angstrom": [[3.497, 2.172, 6.412], [4.709, 10.22, 8.74], [0.591, 2.062, 8.774], [7.435, 2.578, 9.411], [2.102, 1.363, 6.423], [1.678, 7.81, 5.315], [0.889, 2.226, 10.333], [4.62, 5.242, 13.152], [9.574, 1.588, 8.431], [8.546, 0.534, 10.691], [6.944, 4.023, 9.872], [9.321, 5.121, 11.706], [5.681, 4.121, 10.909], [1.025, 2.388, 5.757], [9.637, 4.157, 6.506], [4.038, 8.484, 5.967], [7.383, 0.137, 8.382], [5.687, 0.768, 6.572], [5.254, 8.337, 10.43], [5.276, 5.471, 11.71], [9.985, 6.267, 10.712], [10.448, 8.305, 9.048], [4.731, 0.991, 9.805], [8.11, 4.659, 10.76], [1.365, 6.654, 7.695], [8.922, 6.267, 8.126], [7.931, 7.801, 9.97], [2.421, 7.961, 9.952], [2.509, 8.99, 6.073], [7.098, 9.207, 12.005], [2.26, 10.498, 5.547], [3.503, 1.03, 10.906], [4.19, 7.248, 8.343], [8.236, 1.189, 9.25], [9.948, 6.637, 5.78], [6.011, 10.142, 7.714], [7.526, 5.428, 6.086], [3.973, 7.477, 9.914], [5.747, 3.474, 6.487], [7.384, 10.378, 15.456], [4.978, 2.168, 7.027], [2.26, 5.631, 15.013], [2.075, 4.272, 11.914], [4.911, 2.234, 8.67], [9.001, 5.64, 6.634], [8.994, 5.753, 13.178], [5.216, 6.1, 6.447], [1.629, 1.094, 7.971], [1.064, 3.03, 11.729], [0.963, 3.523, 8.134], [8.607, 5.381, 14.737], [9.331, 7.136, 9.455], [7.558, 1.171, 14.631], [3.025, 0.954, 12.479], [6.725, 7.968, 11.042], [4.009, 6.156, 10.881], [6.481, 6.56, 11.808], [1.681, 1.831, 12.677], [6.573, 4.87, 8.54], [2.074, 9.091, 7.625], [7.522, 1.101, 13.012], [5.986, 0.837, 10.831], [10.137, 3.742, 12.035], [6.182, 2.181, 14.9], [7.269, 0.284, 11.674], [6.244, 4.941, 6.933], [4.938, 7.596, 6.975], [1.471, 7.997, 8.621], [6.199, 8.6, 7.247], [1.042, 6.544, 6.096], [1.518, 5.007, 5.812], [0.704, 3.779, 6.532], [0.999, 6.525, 18.599], [4.66, 2.66, 19.915], [6.312, 6.496, 21.87], [9.812, 3.973, 21.68], [6.346, 3.915, 19.513], [8.062, 5.38, 22.162], [8.058, 9.26, 23.616], [8.109, 10.29, 20.028], [6.312, 3.971, 21.678], [6.839, 5.099, 17.8], [2.812, 6.495, 21.872], [2.28, 8.038, 17.683], [4.561, 5.381, 22.162], [1.06, 0.133, 22.148], [8.065, 6.821, 23.682], [5.901, 2.799, 17.676], [9.811, 1.252, 21.862], [2.403, 0.385, 18.29], [7.767, 7.987, 19.021], [7.935, 2.647, 19.627], [4.64, 5.19, 19.985], [4.559, 9.26, 23.62], [4.562, 6.82, 23.685], [1.137, 4.991, 20.023], [6.309, 9.224, 21.667], [4.56, 4.007, 23.631], [9.812, 6.498, 21.86], [4.559, 1.565, 23.677], [9.812, 9.226, 21.665], [6.312, 7.97, 23.253], [3.233, 6.758, 16.338], [4.391, 10.478, 20.006], [2.812, 9.221, 21.666], [8.341, 6.441, 17.826], [9.564, 3.719, 19.476], [10.374, 0.031, 17.982], [0.912, 10.445, 20.075], [1.06, 5.381, 22.161], [9.812, 7.968, 23.247], [1.062, 4.007, 23.633], [1.061, 1.564, 23.679], [3.104, 2.893, 17.93], [2.812, 7.97, 23.253], [2.81, 1.247, 21.861], [8.515, 6.574, 15.827], [4.444, 1.448, 18.355], [9.811, 2.714, 23.26], [6.311, 2.713, 23.258], [0.698, 2.459, 16.015], [9.652, 9.093, 19.519], [8.06, 4.006, 23.635], [8.12, 5.186, 20.01], [2.81, 3.971, 21.677], [4.609, 8.067, 19.221], [2.573, 5.474, 17.87], [4.56, 0.131, 22.146], [1.056, 6.819, 23.682], [6.311, 1.248, 21.864], [5.885, 4.272, 16.176], [3.052, 4.1, 19.49], [8.061, 1.564, 23.681], [2.909, 8.978, 19.496], [1.103, 7.922, 19.998], [0.693, 2.247, 19.107], [9.928, 5.251, 18.127], [1.06, 9.259, 23.619], [2.703, 5.687, 13.123], [8.061, 0.134, 22.147], [6.03, 0.052, 18.052], [7.211, 4.591, 14.776], [6.221, 9.261, 19.52], [2.811, 2.713, 23.256], [10.006, 7.823, 17.918], [7.611, 1.531, 18.023], [9.057, 2.899, 17.323], [0.419, 9.153, 16.479], [9.768, 4.342, 15.298], [2.135, 7.6, 12.908], [4.964, 5.989, 16.231], [5.839, 10.031, 16.254], [8.886, 2.057, 14.988], [4.109, 3.292, 15.339], [2.27, 3.461, 16.342], [4.627, 1.907, 14.95], [1.135, 9.117, 14.735], [2.849, 9.93, 13.012], [2.341, 8.747, 13.949], [0.973, 0.801, 18.755], [3.498, 8.274, 14.873], [9.782, 2.908, 15.968], [4.203, 1.556, 13.487], [4.318, 0.845, 15.975]]}, "structure_after_r2SCAN": {"cell_angstrom": [10.5, 10.5, 29.0], "elements": "O O Si O Si O O O O O Si Si O O O O O O O Si O O Si O O O O O Si O O O O Si O Si O Si O O Si O O O Si O O O Si O Si Si Si Si Si O O O O O O O O O Si Si Si Si O Si O Si Hf O O O Hf Hf O O O O O O Hf Hf O O O O O O O O O O O O O O O Hf Hf O O Hf Hf O O Hf Hf O O O Hf O O Hf Hf Hf O Hf O O O O O Hf O O Hf Hf O Hf O O O O Hf Hf O O Hf Hf O Li O Li O O O Li O O Li P O O P P O P O O", "tags": "00010011011110000011101100110101000001010110010010111111110011111000000011221221212122212111122122222211211112222122112211212112221121111212111211111111111111111111", "positions_angstrom": [[3.497, 2.172, 6.412], [4.709, 10.22, 8.74], [0.591, 2.062, 8.774], [7.428, 2.569, 9.434], [2.102, 1.363, 6.423], [1.678, 7.81, 5.315], [0.82, 2.204, 10.336], [4.553, 5.253, 13.109], [9.574, 1.588, 8.431], [8.53, 0.48, 10.661], [6.948, 4.023, 9.868], [9.343, 5.157, 11.635], [5.691, 4.12, 10.906], [1.025, 2.388, 5.757], [9.637, 4.157, 6.506], [4.038, 8.484, 5.967], [7.383, 0.137, 8.382], [5.687, 0.768, 6.572], [5.269, 8.336, 10.413], [5.272, 5.464, 11.704], [10.056, 6.238, 10.622], [10.448, 8.305, 9.048], [4.711, 0.998, 9.772], [8.129, 4.689, 10.702], [1.365, 6.654, 7.695], [8.922, 6.267, 8.126], [7.95, 7.782, 9.988], [2.433, 7.983, 9.938], [2.509, 8.99, 6.073], [7.08, 9.191, 12.009], [2.26, 10.498, 5.547], [3.42, 1.089, 10.761], [4.19, 7.248, 8.343], [8.236, 1.189, 9.25], [9.948, 6.637, 5.78], [6.011, 10.142, 7.714], [7.526, 5.428, 6.086], [3.978, 7.499, 9.904], [5.747, 3.474, 6.487], [7.464, 10.539, 15.394], [4.978, 2.168, 7.027], [2.153, 5.669, 14.751], [2.062, 4.299, 11.704], [4.911, 2.234, 8.67], [9.001, 5.64, 6.634], [8.996, 5.912, 13.023], [5.216, 6.1, 6.447], [1.629, 1.094, 7.971], [1.034, 3.064, 11.686], [0.963, 3.523, 8.134], [8.518, 5.524, 14.544], [9.345, 7.138, 9.438], [7.548, 1.295, 14.497], [2.954, 0.977, 12.323], [6.73, 7.953, 11.04], [4.01, 6.17, 10.861], [6.467, 6.551, 11.801], [1.678, 1.909, 12.652], [6.573, 4.87, 8.54], [2.074, 9.091, 7.625], [7.495, 1.135, 12.901], [5.937, 0.799, 10.812], [10.127, 3.784, 12.041], [6.122, 2.249, 14.676], [7.239, 0.254, 11.624], [6.244, 4.941, 6.933], [4.938, 7.596, 6.975], [1.471, 7.997, 8.621], [6.199, 8.6, 7.247], [1.042, 6.544, 6.096], [1.518, 5.007, 5.812], [0.704, 3.779, 6.532], [0.825, 6.687, 18.247], [4.502, 2.798, 19.556], [6.15, 6.66, 21.473], [9.65, 4.137, 21.283], [6.182, 4.048, 19.129], [7.9, 5.544, 21.765], [7.895, 9.423, 23.219], [7.953, 10.489, 19.62], [6.15, 4.135, 21.281], [6.673, 5.221, 17.421], [2.649, 6.659, 21.475], [2.09, 8.176, 17.311], [4.399, 5.545, 21.765], [0.898, 0.297, 21.751], [7.902, 6.984, 23.285], [5.759, 2.938, 17.319], [9.648, 1.416, 21.465], [2.247, 0.532, 17.875], [7.594, 8.147, 18.74], [7.788, 2.825, 19.316], [4.475, 5.338, 19.583], [4.397, 9.424, 23.223], [4.399, 6.984, 23.288], [0.971, 5.135, 19.649], [6.146, 9.388, 21.27], [4.397, 4.17, 23.234], [9.649, 6.662, 21.463], [4.397, 1.729, 23.28], [9.65, 9.39, 21.268], [6.15, 8.134, 22.856], [3.099, 6.856, 16.058], [4.212, 10.617, 19.622], [2.649, 9.385, 21.269], [8.151, 6.564, 17.61], [9.439, 3.859, 19.106], [10.208, 0.222, 17.591], [0.774, 10.587, 19.67], [0.898, 5.545, 21.764], [9.65, 8.132, 22.85], [0.9, 4.171, 23.236], [0.898, 1.728, 23.282], [2.98, 3.044, 17.546], [2.649, 8.134, 22.856], [2.648, 1.411, 21.464], [8.342, 6.72, 15.597], [4.3, 1.588, 17.998], [9.649, 2.878, 22.863], [6.149, 2.877, 22.862], [0.637, 2.601, 15.734], [9.478, 9.284, 19.142], [7.898, 4.17, 23.238], [7.962, 5.377, 19.593], [2.647, 4.135, 21.28], [4.428, 8.228, 18.765], [2.408, 5.61, 17.536], [4.397, 0.295, 21.749], [0.894, 6.983, 23.285], [6.148, 1.412, 21.467], [5.746, 4.404, 15.809], [2.887, 4.237, 19.112], [7.898, 1.728, 23.284], [2.722, 9.138, 19.096], [0.955, 8.065, 19.646], [0.59, 2.397, 18.76], [9.775, 5.403, 17.783], [0.898, 9.423, 23.222], [2.64, 5.747, 12.886], [7.899, 0.298, 21.75], [5.915, 0.22, 17.735], [7.151, 4.682, 14.472], [6.031, 9.395, 19.16], [2.649, 2.877, 22.859], [9.814, 7.978, 17.594], [7.522, 1.55, 17.832], [8.994, 3.008, 17.066], [0.062, 9.268, 16.077], [9.7, 4.517, 15.116], [1.931, 7.612, 12.632], [4.839, 6.129, 15.886], [5.829, 10.131, 15.992], [8.837, 2.26, 14.713], [3.998, 3.313, 14.992], [2.19, 3.638, 15.939], [4.577, 1.941, 14.693], [0.914, 9.179, 14.391], [2.685, 9.937, 12.714], [2.129, 8.776, 13.644], [0.831, 0.955, 18.357], [3.298, 8.326, 14.555], [9.728, 3.067, 15.722], [4.226, 1.48, 13.246], [4.258, 0.882, 15.71]]}, "run_times": ["melt and quench of 2 cells with the learned potential PET-MAD, 64 runs (164 atoms): 2,331 to 5,961 s each on 4 vCPUs (AMD EPYC, Intel Xeon).", "r²SCAN relaxation, 128 runs (164 atoms): 110 to 1,378 s each on 16 vCPUs (AMD EPYC, Intel Xeon).", "HSE06 single point, 4 runs (164 atoms): 411 to 694 s each on 16 vCPUs (AMD EPYC, Intel Xeon)."]}